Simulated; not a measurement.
{"reaction": "[GaH2(OH)]2 → 2 GaH2(OH)", "what": "Splitting the dimer of dihydrido(hydroxo)gallium, in the gas", "ligands": {"OH": "hydroxo"}, "about": "Each species is calculated as one uncharged molecule in vacuum, in its lowest form found, whatever its form in a real solid, liquid or vapour. Molecules are chosen to fill series, and some have never been made.", "series": ["Splitting the dimer of MH2(OH), in the gas", "Splitting the dimer of Ga(OH)Z2, in the gas", "Splitting the dimer of GaH2Z, in the gas"], "method": {"program": "The DFT code, in Gaussian basis sets, with all electrons and scalar relativity (X2C).", "structures": "Shapes, conformers and spins were searched with the learned potential OrbMol-v2. The lowest few of each spin were then relaxed in PBE0-D3(BJ), which also gave the harmonic vibrations. That used x2c-TZVPPall on C and H, and the energies' basis on other atoms.", "energies": "Single points on those structures, each with a search for lower electronic states, in x2c-TZVPPall (quadruple zeta from K on) with added diffuse functions, and with no counterpoise correction. Open shells are unrestricted, and so is a singlet where that lowers it. Each species has the spin that is lowest in ωB97M-V, which is the main method. ωB97M(2) is a double hybrid.", "CCSD(T)": "On restricted Hartree–Fock orbitals, in x2c-TZVPPall, plus MP2's change on going to x2c-QZVPPall with added diffuse functions. Hf to Hg instead have cc-pwCVTZ-PP and cc-pwCVQZ-PP, with core potentials. The valence is correlated, with any shells just under it, and the rest is frozen. It isn't extrapolated to a complete basis.", "thermal_terms": "An ideal gas at 1 bar, of rigid rotors with PBE0-D3(BJ)'s unscaled harmonic vibrations. The entropy of modes under about 100 cm⁻¹ is damped by Grimme's formula. Only one conformer counts, so entropies and free energies of floppy molecules are rough. All the methods share these terms, and the spin–orbit shift.", "charges_and_bond_orders": "Intrinsic charges and spin populations come from the DFT code's own form of intrinsic atomic orbitals, and bond orders are Wiberg–Mayer indices in similar orbitals.", "spin_orbit_coupling": "Only degenerate radicals' first-order lowering is counted, from their PBE0 orbitals, or for a free atom from the DFT code's built-in PBE atom."}, "check_against_measurements": "This reaction counts as unchecked, as the check had too few cases like it. On 20 measured enthalpies of splitting dimers (halides of Li, Na, K, Al, Ga, In, Sn and Fe, and Al2Me6), ωB97M-V is off by a mean of 5 kJ/mol (3.1%), and passes the marks that were set beforehand.", "check_of_the_search": "Of 139 random reactions that were searched again, with 2.5 times the effort and other random starts, 0 of 263 species and 2 of 32 saddles came out over 4 kJ/mol lower. The largest fall in a barrier was 41 kJ/mol (13%). The reaction enthalpies moved by a mean of 0.1 kJ/mol (0.04%). That leaves out 1 whose repeat hadn't ended.", "products_less_reactants": {"enthalpy_at_298_K_kJ_per_mol": {"ωB97M-V": 177.4, "PBE0-D3(BJ)": 174.3, "r²SCAN-D4": 182.2, "ωB97M(2)": 178.6, "CCSD(T)": 181.7}, "agreement": "The 5 values agree on its sign. They span 8 kJ/mol, or 4% of ωB97M-V's.", "its_parts_kJ_per_mol": {"ωB97M-V electronic energy": 185.4, "spin–orbit shift": 0.0, "PBE0-D3(BJ) zero-point energy": -11.1, "heating to 298 K": 3.1}, "PBE0-D3(BJ)_entropy_at_298_K_J_per_mol_K": 182, "ωB97M-V_Gibbs_energy_at_1_bar_kJ_per_mol": {"298 K": 123, "500 K": 86, "700 K": 50}, "D3(BJ)_dispersion's_part_of_PBE0's_value_kJ_per_mol": 8.4}, "ceilings_on_the_rate": {"method": "A rough ceiling, as no path was searched: the equilibrium constant, times the rate at which the two products would rejoin if every collision of hard spheres 5 Å across did so, and at most kT/h. A barrier to rejoining, a change of spin or the need to line up makes the real rate lower, perhaps by powers of ten. It's the forward rate alone, in the high-pressure limit, so a small molecule at a reactor's pressure can be far slower, and a surface far faster. The rates aren't checked against measurements, and an error of 10 kJ/mol changes one 8-fold at 300 °C. The methods share their entropies, whose error can be tenfold too, and isn't in the spread.", "200 °C": {"log10_of_the_rate_per_s": {"ωB97M-V": -0.6, "PBE0-D3(BJ)": -0.2, "r²SCAN-D4": -1.1, "ωB97M(2)": -0.7, "CCSD(T)": -1.0}, "spread_across_methods_in_powers_of_ten": 0.9, "in_ωB97M-V": {"set_by": "the products' parting", "ΔH_kJ_per_mol": 176, "log10_of_the_prefactor_of_exp(−ΔH/RT)_per_s": 18.8}}, "300 °C": {"log10_of_the_rate_per_s": {"ωB97M-V": 2.8, "PBE0-D3(BJ)": 3.1, "r²SCAN-D4": 2.3, "ωB97M(2)": 2.7, "CCSD(T)": 2.4}, "spread_across_methods_in_powers_of_ten": 0.7, "in_ωB97M-V": {"set_by": "the products' parting", "ΔH_kJ_per_mol": 174, "log10_of_the_prefactor_of_exp(−ΔH/RT)_per_s": 18.7}}, "400 °C": {"log10_of_the_rate_per_s": {"ωB97M-V": 5.1, "PBE0-D3(BJ)": 5.4, "r²SCAN-D4": 4.8, "ωB97M(2)": 5.0, "CCSD(T)": 4.8}, "spread_across_methods_in_powers_of_ten": 0.6, "in_ωB97M-V": {"set_by": "the products' parting", "ΔH_kJ_per_mol": 173, "log10_of_the_prefactor_of_exp(−ΔH/RT)_per_s": 18.5}}}, "species": [{"species": "[GaH2(OH)]2", "name": "dihydrido(hydroxo)gallium dimer", "formula": "H6Ga2O2", "spin": "singlet", "starts_relaxed": {"by the learned potential": 64, "by DFT, until clearly higher": 2}, "in_PBE0-D3(BJ)": {"bonds_to_the_centre": [{"ligand": "H", "count": 4, "distances_Å": {"Ga–H": 1.547}, "bond_order": 0.92, "relaxed_force_constant_N_per_m": 233, "ligand's_intrinsic_charge_e": -0.17}, {"ligand": "OH", "count": 2, "binds": "bridging", "distances_Å": {"Ga–O": [1.959, 1.959]}, "sum_of_those_bonds'_orders": 0.98, "ligand's_intrinsic_charge_e": -0.39}], "angles_degrees": {"H–Ga–H": [129], "H–Ga–O": [108, 110], "O–Ga–O": [82]}, "distance_between_the_centres_Å": 2.949, "bond_order_between_the_centres": 0.04, "centre's_charge_e": {"intrinsic": 0.72, "Bader": 1.46}, "dipole_moment_D": 0.0, "highest_filled_level_eV": -8.03, "orbital_gap_eV": 7.24, "zero_point_energy_kJ_per_mol": 152.7, "entropy_at_298_K_J_per_mol_K": 343, "strongest_harmonic_infrared_bands_[cm⁻¹,km/mol]": [[476, 234], [606, 243], [708, 203], [733, 214], [2009, 649]], "atoms_Å": "Ga 0.000 0.000 0.000; H 0.832 1.139 0.637; H -0.562 -0.119 -1.437; O 0.763 -1.740 0.481; H 0.869 -2.344 -0.254; Ga -0.602 -2.272 1.782; H -1.434 -3.410 1.145; H -0.040 -2.152 3.219; O -1.365 -0.532 1.301; H -1.471 0.073 2.036"}}, {"species": "GaH2(OH)", "name": "dihydrido(hydroxo)gallium", "formula": "H3GaO", "spin": "singlet", "starts_relaxed": {"by the learned potential": 24, "by DFT, until clearly higher": 3}, "in_PBE0-D3(BJ)": {"bonds_to_the_centre": [{"ligand": "H", "count": 2, "distances_Å": {"Ga–H": 1.54}, "bond_order": 0.94, "relaxed_force_constant_N_per_m": 242, "ligand's_intrinsic_charge_e": -0.16}, {"ligand": "OH", "count": 1, "distances_Å": {"Ga–O": 1.781}, "bond_order": 0.92, "relaxed_force_constant_N_per_m": 371, "ligand's_intrinsic_charge_e": -0.44}], "angles_degrees": {"H–Ga–H": [129], "H–Ga–O": [113, 117]}, "centre's_charge_e": {"intrinsic": 0.78, "Bader": 1.39}, "dipole_moment_D": 1.5, "highest_filled_level_eV": -8.58, "orbital_gap_eV": 7.33, "zero_point_energy_kJ_per_mol": 70.8, "entropy_at_298_K_J_per_mol_K": 263, "strongest_harmonic_infrared_bands_[cm⁻¹,km/mol]": [[472, 96], [682, 174], [854, 101], [1998, 145], [2044, 126]], "atoms_Å": "Ga 0.000 0.000 0.000; H 0.394 -1.462 -0.280; H 0.670 1.308 -0.489; O -1.439 0.155 1.039; H -1.697 1.058 1.222"}}], "notes_on_the_results": {"remarks": ["The dimer is bridged by 2 OH."]}, "run_times": ["search over shapes, conformers and spins, with the learned potential OrbMol-v2, 2 runs (5 to 10 atoms): 23 to 49 s each on 4 vCPUs (AMD EPYC, Intel Xeon).", "PBE0-D3(BJ) relaxations and vibrations, in the DFT code, 2 runs (5 to 10 atoms): 88 to 247 s each on 4 vCPUs (AMD EPYC).", "single points in four functionals, with PBE0's charges and bond orders, in the DFT code, 2 runs (5 to 10 atoms): 28 to 91 s each on 4 vCPUs (AMD EPYC).", "CCSD(T) in a triple-zeta basis, and MP2 in a quadruple-zeta one, in the DFT code (10 atoms): 36 s on 16 vCPUs (AMD EPYC).", "CCSD(T) in a triple-zeta basis, and MP2 in a quadruple-zeta one, in the DFT code (5 atoms): 12 s on 4 vCPUs (AMD EPYC)."]}